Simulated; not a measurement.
{"material": "amorphous SiO₂/largely crystalline HfO₂ with an oxide layer of Nb, at 10.9×10¹⁴ cations/cm²", "family": "thinner and thicker dipole layers between amorphous silica and largely crystalline hafnia", "design": {"dopant": "Nb", "codopant": null, "share": 50, "cations": 12}, "added_cations_1e14_per_cm2": {"Nb": 10.88}, "method": "Learned potentials made this structure. NEP89 quenched the two films, and PET-MAD relaxed them, and then, with every mass set to 25 u, melted the middle of the stack at 5000 K, held it at 3200 K for 4.5 ps, cooled it to 1400 K in 9 ps and then to 100 K, and relaxed it. r²SCAN at 500 eV (PAW, Γ point, dipole correction) then relaxed it for up to 12 steps, towards 0.12 eV/Å. Atoms tagged 0 stayed where the potentials put them, and those tagged 2 moved as one body. The undoped stacks' and crystalline oxides' values were calculated beforehand in the DFT code, with the same PAW files. A threshold shift is the vacuum step of a blank, which is the same stack with a layer of HfO₂, less this stack's. The blank's layer has as many cations as this one. What HSE06 adds to the blank is taken from a blank with eight. No cell was tested for whether bonds still join the silica to the hafnia.", "check_against_measurements": "At this dose the method failed its check. With La, Al and Y, mean shifts from the blank were 0.37 V off, where predicting no shift gives 0.29, though the three came out in the measured order. From the stack with no layer, which wasn't the check's zero, they were 0.20 V off. The measured values were interpolated or scaled from other doses, and the other elements and quantities are unchecked at this one. No measured shift was compared for Nb.", "limits": "There is no silicon channel, gate metal or fixed charge, and the layer was put at the interface by hand. The potentials have no explicit long-range electrostatics. PET-MAD's energies favour large dipoles more than r²SCAN's do, so it probably exaggerates differences between layers. The slab's free faces can set its gap. The melt's height is fixed by an assumed volume for each oxide, which the added thickness mostly repeats.", "note": "This is one small glass. Its step scatters from glass to glass by 0.6 to 1.2 V, depending on the layer, so only the mean of many is a prediction. A state's shares are as the DFT code divides it among the atoms, and another division would give other shares.", "zero_of_the_shifts": "The blank only adds HfO₂ to HfO₂, which should shift nothing, yet its vacuum step lies 0.41 ± 0.05 V from that of the stack with no layer, for an unknown cause. So the zero of these shifts is unsure by about that much, and those from the blank were mostly more negative than the measured ones.", "threshold_shift_of_all_cells_V": {"mean": -0.447, "standard_error": 0.063, "cells": 127, "mean_from_the_stack_with_no_layer": -0.03}, "r2SCAN": {"vacuum_step_hafnia_less_silica_eV": -1.841, "slab_gap_eV": 3.234, "highest_filled_state_shares": {"O": 0.94, "Si": 0.0, "Hf": 0.04, "Nb": 0.01}, "lowest_empty_state_shares": {"O": 0.3, "Si": 0.0, "Hf": 0.04, "Nb": 0.66}, "threshold_shift_V": 0.371, "largest_force_left_eV_per_angstrom": 0.085, "dopants": {"Nb": {"effective_coordination_number": 4.86, "oxygen_bond_angstrom": 1.938, "share_of_its_oxygens_on_Si": 0.19, "share_of_its_oxygens_on_Hf": 0.4}}, "Si_O_Si_bridges": 45, "oxygens_on_one_Si": 7, "O_O_bonds": 0}, "structure_from_the_learned_potentials": {"cell_angstrom": [10.5, 10.5, 31.0], "elements": "O O O O O Si Si O Si Si Si O Si Si O O O Si O Si Si O O Si Si Si O O O O O Si O O O O O O O O Si O O O Si O O O O O O O O Si O O O Si Si O Si Si Si O Si O Si O O O O O Hf O O O Hf O Hf O O O O O O O Hf O O O Hf Hf O O O O Hf O O O O O O Hf Hf O Hf O Hf O O Hf O O Hf Hf O O Hf O Hf O Hf O Hf O Hf O O Hf O Hf O O Hf O O O O O O O Hf Hf O Nb Nb O O O O O O Nb Nb O Nb O O O O O Nb O Nb Nb Nb O O Nb O O O O Nb O O Nb O O O O O O O O", "tags": "101011000000111100101101001100010011001110100001010111001011010010110110211222221212112212212221212111111112222111222112211211122212121221211211111111111111111111111111111111111111111111", "positions_angstrom": [[10.155, 7.324, 10.391], [6.463, 9.793, 5.058], [5.107, 4.13, 13.545], [7.145, 3.904, 5.439], [4.817, 5.738, 11.53], [9.369, 0.752, 8.842], [5.062, 9.721, 5.896], [4.737, 3.018, 5.982], [2.286, 0.317, 5.976], [1.471, 7.931, 7.245], [6.609, 5.971, 8.331], [3.157, 4.156, 7.712], [6.713, 4.881, 14.155], [0.206, 5.812, 10.653], [1.384, 8.224, 8.805], [2.419, 7.309, 12.862], [5.326, 6.929, 7.957], [5.747, 4.28, 6.174], [1.453, 9.094, 11.212], [3.699, 2.698, 7.172], [0.451, 8.698, 10.016], [4.705, 3.285, 10.936], [3.79, 0.089, 5.34], [4.303, 4.335, 12.133], [8.681, 3.822, 6.007], [6.807, 9.943, 8.325], [9.995, 9.96, 9.626], [4.078, 8.372, 10.949], [4.597, 8.189, 5.786], [6.177, 4.528, 7.725], [0.676, 4.201, 8.351], [3.935, 2.25, 9.936], [8.748, 3.639, 7.627], [8.982, 10.395, 5.119], [7.15, 5.24, 12.597], [6.88, 5.804, 9.905], [1.889, 9.407, 6.687], [8.011, 6.479, 7.611], [9.754, 2.17, 9.54], [7.729, 0.674, 8.86], [2.11, 4.283, 8.998], [4.516, 2.015, 8.391], [9.378, 2.115, 18.706], [9.978, 0.842, 7.335], [9.97, 1.032, 5.719], [5.452, 10.163, 7.435], [8.366, 7.775, 5.296], [2.454, 2.931, 9.827], [2.732, 6.909, 6.992], [4.177, 5.448, 17.627], [0.962, 0.732, 5.112], [5.776, 10.11, 11.92], [3.833, 0.85, 10.718], [2.806, 8.612, 11.967], [9.45, 2.54, 5.36], [2.49, 1.681, 6.849], [6.556, 7.644, 11.716], [7.912, 9.303, 5.637], [5.674, 8.783, 11.013], [6.342, 9.044, 9.567], [9.066, 6.73, 6.351], [6.404, 6.073, 11.431], [4.341, 6.862, 6.647], [4.889, 5.607, 5.742], [4.388, 0.395, 12.19], [9.337, 5.275, 5.669], [9.757, 3.668, 8.905], [0.33, 5.669, 12.269], [0.046, 7.358, 6.681], [1.75, 5.528, 10.034], [9.579, 4.755, 10.114], [7.828, 9.237, 7.271], [9.59, 9.412, 24.402], [9.399, 4.243, 20.177], [3.503, 0.564, 17.098], [0.202, 0.663, 24.122], [6.921, 7.662, 25.493], [5.77, 2.412, 25.932], [4.33, 2.41, 24.413], [2.962, 9.404, 25.875], [6.564, 9.436, 21.78], [0.518, 5.913, 25.938], [6.817, 2.617, 22.163], [5.77, 5.916, 25.932], [9.639, 9.669, 18.555], [6.816, 5.908, 22.128], [6.922, 4.163, 25.498], [2.96, 5.907, 25.886], [1.658, 5.789, 21.944], [0.203, 4.161, 24.126], [9.587, 2.413, 24.405], [0.323, 5.895, 20.483], [2.925, 0.661, 23.927], [5.45, 4.16, 24.116], [2.961, 2.403, 25.891], [9.103, 0.649, 20.559], [9.588, 5.913, 24.401], [1.567, 2.39, 22.085], [0.518, 2.41, 25.942], [4.76, 2.91, 16.628], [3.795, 4.827, 20.153], [3.578, 9.415, 22.363], [2.768, 4.457, 12.608], [2.965, 0.796, 21.772], [8.268, 3.861, 18.418], [5.841, 5.936, 15.114], [10.433, 9.403, 20.419], [5.452, 7.659, 24.107], [4.333, 5.909, 24.412], [2.928, 7.648, 23.926], [8.209, 2.416, 25.87], [8.045, 7.58, 21.726], [4.071, 2.426, 22.244], [4.193, 5.893, 22.292], [1.67, 7.658, 25.511], [1.668, 4.158, 25.518], [8.178, 4.162, 23.913], [9.413, 7.444, 20.046], [2.966, 7.553, 21.821], [8.178, 0.667, 23.913], [6.919, 0.663, 25.496], [9.377, 5.964, 22.183], [0.09, 2.283, 20.654], [8.209, 9.413, 25.863], [2.79, 4.036, 21.814], [9.365, 2.532, 22.231], [7.58, 0.865, 21.894], [2.925, 4.15, 23.934], [0.519, 9.41, 25.939], [4.335, 9.409, 24.404], [6.835, 7.289, 19.967], [1.67, 0.658, 25.514], [6.596, 1.004, 20.104], [0.206, 7.663, 24.117], [5.516, 5.882, 20.58], [5.77, 9.412, 25.925], [8.21, 5.916, 25.865], [9.389, 9.158, 22.173], [8.18, 7.66, 23.91], [4.545, 8.701, 15.507], [1.228, 0.449, 20.618], [5.448, 0.662, 24.111], [7.943, 4.186, 21.788], [8.156, 7.852, 18.265], [5.85, 0.775, 15.415], [2.914, 9.339, 16.585], [9.451, 5.807, 16.06], [6.945, 2.289, 17.97], [0.491, 6.221, 15.055], [3.146, 6.103, 15.126], [3.035, 2.165, 14.93], [7.346, 8.908, 14.503], [9.629, 4.103, 16.793], [2.723, 4.577, 18.514], [10.453, 9.725, 16.68], [0.923, 3.811, 14.404], [1.418, 2.567, 15.607], [1.333, 7.984, 20.742], [8.207, 5.524, 14.799], [1.412, 3.874, 20.135], [6.837, 4.424, 19.935], [1.436, 5.908, 18.71], [5.601, 9.445, 20.049], [1.386, 9.713, 17.862], [1.66, 5.692, 13.598], [4.836, 1.661, 18.016], [4.485, 6.705, 16.147], [3.366, 7.874, 17.533], [7.531, 9.411, 19.447], [7.969, 0.695, 18.663], [3.283, 9.899, 12.863], [1.359, 9.073, 15.495], [3.707, 2.608, 19.061], [6.497, 7.88, 17.102], [6.512, 9.454, 15.881], [6.863, 3.378, 14.858], [8.14, 10.264, 16.842], [5.198, 2.394, 14.803], [1.9, 3.482, 17.19], [4.748, 1.628, 13.113], [4.446, 7.793, 20.395], [4.178, 0.146, 20.207], [9.552, 7.836, 16.687], [5.741, 10.324, 18.137], [0.235, 1.001, 15.958], [8.302, 5.857, 17.859]]}, "structure_after_r2SCAN": {"cell_angstrom": [10.5, 10.5, 31.0], "elements": "O O O O O Si Si O Si Si Si O Si Si O O O Si O Si Si O O Si Si Si O O O O O Si O O O O O O O O Si O O O Si O O O O O O O O Si O O O Si Si O Si Si Si O Si O Si O O O O O Hf O O O Hf O Hf O O O O O O O Hf O O O Hf Hf O O O O Hf O O O O O O Hf Hf O Hf O Hf O O Hf O O Hf Hf O O Hf O Hf O Hf O Hf O Hf O O Hf O Hf O O Hf O O O O O O O Hf Hf O Nb Nb O O O O O O Nb Nb O Nb O O O O O Nb O Nb Nb Nb O O Nb O O O O Nb O O Nb O O O O O O O O", "tags": "101011000000111100101101001100010011001110100001010111001011010010110110211222221212112212212221212111111112222111222112211211122212121221211211111111111111111111111111111111111111111111", "positions_angstrom": [[10.213, 7.353, 10.489], [6.463, 9.793, 5.058], [5.391, 4.07, 13.507], [7.145, 3.904, 5.439], [5.001, 5.736, 11.594], [9.369, 0.762, 8.844], [5.062, 9.721, 5.896], [4.737, 3.018, 5.982], [2.286, 0.317, 5.976], [1.471, 7.931, 7.245], [6.609, 5.971, 8.331], [3.157, 4.156, 7.712], [7.072, 4.855, 14.081], [0.252, 5.823, 10.661], [1.365, 8.214, 8.803], [2.518, 7.31, 12.742], [5.326, 6.929, 7.957], [5.747, 4.28, 6.174], [1.539, 9.16, 11.165], [3.699, 2.698, 7.172], [0.477, 8.724, 10.03], [4.859, 3.287, 10.882], [3.79, 0.089, 5.34], [4.535, 4.293, 12.129], [8.681, 3.822, 6.007], [6.807, 9.943, 8.325], [10.003, 9.971, 9.633], [4.17, 8.383, 10.913], [4.597, 8.189, 5.786], [6.177, 4.528, 7.725], [0.676, 4.201, 8.351], [3.988, 2.281, 9.939], [8.748, 3.639, 7.627], [8.982, 10.395, 5.119], [7.41, 5.258, 12.516], [6.948, 5.835, 9.887], [1.889, 9.407, 6.687], [8.011, 6.479, 7.611], [9.753, 2.183, 9.544], [7.727, 0.683, 8.852], [2.118, 4.296, 8.994], [4.516, 2.015, 8.391], [9.862, 2.174, 18.591], [9.978, 0.842, 7.335], [9.97, 1.032, 5.719], [5.452, 10.163, 7.435], [8.366, 7.775, 5.296], [2.516, 2.988, 9.872], [2.732, 6.909, 6.992], [4.544, 5.429, 17.425], [0.962, 0.732, 5.112], [5.853, 10.13, 11.897], [3.881, 0.892, 10.74], [2.887, 8.647, 11.903], [9.45, 2.54, 5.36], [2.49, 1.681, 6.849], [6.663, 7.676, 11.737], [7.912, 9.303, 5.637], [5.759, 8.79, 11.012], [6.406, 9.017, 9.559], [9.066, 6.73, 6.351], [6.566, 6.103, 11.43], [4.341, 6.862, 6.647], [4.889, 5.607, 5.742], [4.47, 0.42, 12.187], [9.337, 5.275, 5.669], [9.754, 3.681, 8.908], [0.457, 5.581, 12.261], [0.046, 7.358, 6.681], [1.773, 5.565, 9.996], [9.606, 4.784, 10.115], [7.828, 9.237, 7.271], [10.088, 9.489, 24.286], [9.876, 4.304, 20.073], [4.032, 0.508, 17.122], [0.701, 0.739, 24.007], [7.42, 7.739, 25.377], [6.268, 2.489, 25.816], [4.829, 2.487, 24.297], [3.46, 9.481, 25.759], [7.049, 9.502, 21.702], [1.016, 5.99, 25.822], [7.334, 2.682, 22.054], [6.269, 5.992, 25.816], [10.125, 9.76, 18.44], [7.314, 5.99, 22.025], [7.42, 4.24, 25.382], [3.459, 5.984, 25.77], [2.168, 5.863, 21.84], [0.702, 4.238, 24.01], [10.085, 2.49, 24.289], [0.812, 5.97, 20.397], [3.423, 0.738, 23.811], [5.948, 4.237, 24.001], [3.46, 2.48, 25.775], [9.598, 0.725, 20.446], [10.087, 5.99, 24.285], [2.077, 2.452, 21.963], [1.016, 2.487, 25.826], [5.194, 2.815, 16.636], [4.276, 4.922, 20.026], [4.084, 9.497, 22.231], [2.996, 4.413, 12.578], [3.478, 0.872, 21.624], [8.736, 3.899, 18.33], [6.222, 5.923, 15.024], [10.918, 9.472, 20.299], [5.95, 7.736, 23.991], [4.831, 5.985, 24.296], [3.426, 7.725, 23.811], [8.707, 2.493, 25.754], [8.54, 7.656, 21.622], [4.577, 2.495, 22.128], [4.691, 5.969, 22.18], [2.168, 7.735, 25.396], [2.167, 4.234, 25.402], [8.676, 4.239, 23.797], [9.889, 7.513, 19.938], [3.452, 7.631, 21.704], [8.676, 0.743, 23.797], [7.417, 0.74, 25.38], [9.881, 6.042, 22.079], [0.588, 2.351, 20.552], [8.707, 9.49, 25.747], [3.294, 4.105, 21.695], [9.875, 2.604, 22.123], [8.089, 0.929, 21.784], [3.424, 4.227, 23.818], [1.017, 9.487, 25.824], [4.833, 9.486, 24.288], [7.294, 7.381, 19.874], [2.169, 0.735, 25.398], [7.067, 1.059, 20.012], [0.704, 7.74, 24.002], [6.0, 5.951, 20.484], [6.268, 9.489, 25.81], [8.708, 5.993, 25.749], [9.881, 9.242, 22.066], [8.678, 7.737, 23.795], [4.985, 8.717, 15.388], [1.716, 0.506, 20.515], [5.946, 0.739, 23.995], [8.435, 4.261, 21.68], [8.609, 7.914, 18.16], [6.275, 0.747, 15.205], [3.36, 9.377, 16.455], [9.807, 5.833, 15.961], [7.417, 2.338, 17.909], [0.867, 6.274, 15.027], [3.5, 6.143, 14.923], [3.335, 2.162, 15.035], [7.857, 8.884, 14.434], [10.041, 4.126, 16.684], [3.148, 4.614, 18.423], [10.896, 9.737, 16.559], [1.237, 3.853, 14.39], [1.7, 2.616, 15.615], [1.806, 8.049, 20.652], [8.588, 5.488, 14.682], [1.872, 3.976, 20.072], [7.309, 4.5, 19.846], [1.888, 5.974, 18.607], [6.123, 9.48, 19.965], [1.852, 9.725, 17.734], [1.872, 5.67, 13.491], [5.28, 1.644, 18.098], [4.815, 6.71, 15.967], [3.735, 7.861, 17.362], [8.066, 9.469, 19.407], [8.458, 0.738, 18.553], [3.379, 9.896, 12.843], [1.792, 9.153, 15.353], [4.096, 2.636, 19.073], [6.964, 7.938, 17.019], [6.959, 9.466, 15.754], [7.202, 3.354, 14.768], [8.575, 10.285, 16.753], [5.513, 2.374, 14.768], [2.228, 3.475, 17.217], [4.845, 1.641, 13.118], [4.914, 7.857, 20.273], [4.685, 0.22, 20.036], [9.976, 7.879, 16.584], [6.283, 10.344, 18.083], [0.572, 1.034, 15.898], [8.743, 5.907, 17.759]]}, "run_times": ["melt and quench of 2 cells with the learned potential PET-MAD, 64 runs (186 atoms): 3,165 to 6,610 s each on 4 vCPUs (AMD EPYC, Intel Xeon).", "r²SCAN relaxation, 128 runs (186 atoms): 113 to 1,153 s each on 16 vCPUs (AMD EPYC, Intel Xeon).", "HSE06 single point, 4 runs (186 atoms): 591 to 1,228 s each on 16 vCPUs (AMD EPYC, Intel Xeon)."]}